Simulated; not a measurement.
{"formula": "AgTi2S4", "space_group": "C2/m", "property": "magnetic ordering temperature, exchange couplings and magnons", "method": {"name": "r²SCAN linear response, with a classical Monte Carlo", "program": "The DFT code and UppASD 6.0.2"}, "notes": ["The spins are turned slightly, with all the electrons free to relax, and the energy is mapped on E = −Σ J e·e over pairs of unit vectors, so a positive J favours parallel spins.", "The Curie–Weiss temperature is much rougher than an ordering temperature, and can have the wrong sign where couplings compete.", "A coupling's neighbours are the number of such pairs that an atom of its first site has, on average."], "caution": "Some of these results are doubtful; see the notes after them.", "structure": {"cell": {"a": 14.133, "b": 3.461, "c": 5.975, "beta": 113.88}, "sites": [["Ag", "2a", 0, 0, 0], ["Ti", "4i", 0.2515, 0, 0.2448], ["S", "4i", 0.1385, 0, 0.8068], ["S", "4i", 0.3585, 0, 0.6853]], "relaxed_in": "r²SCAN", "starting_structure": "a calculated one from the Alexandria database"}, "values": {"curie_temperature_K": 23, "mean_field_temperature_K": 46, "curie_weiss_temperature_K": 46, "model_keeps_the_order": true, "magnon_bandwidth_meV": 213, "mean_spins_with_what_they_induce_μB": {"Ti": 0.26}, "chief_couplings": [{"pair": "Ti–Ti", "distance_Å": 3.38, "neighbours": 2, "J_meV": 3.05}, {"pair": "Ti–Ti", "distance_Å": 3.46, "neighbours": 2, "J_meV": 1.85}, {"pair": "Ti–Ti", "distance_Å": 3.52, "neighbours": 2, "J_meV": 2.3}, {"pair": "Ti–Ti", "distance_Å": 5.95, "neighbours": 2, "J_meV": -1.8}, {"pair": "Ti–Ti", "distance_Å": 5.97, "neighbours": 2, "J_meV": -1.62}, {"pair": "Ti–Ti", "distance_Å": 6.9, "neighbours": 4, "J_meV": 1.43}, {"pair": "Ti–Ti", "distance_Å": 6.92, "neighbours": 2, "J_meV": 1.27}, {"pair": "Ti–Ti", "distance_Å": 7.37, "neighbours": 6, "J_meV": -0.05}]}, "ground_state": {"method": "r²SCAN", "program": "dft", "energy_above_hull_meV_per_atom": 19, "magnetic_order": "ferromagnetic", "kind_of_order_is_decided_in_this_method": false}, "notes_on_the_results": {"notes": ["No d or f shell in it has a moment of over 0.25 μB, so the model takes the atoms with the largest moments for its spins. Such moments needn't act as rigid spins, so its temperatures may be far off.", "In this calculation it is a metal.", "All of one atom's couplings add up to: Ti +11.8 meV. The model fades them out between 12 and 24 Å, and each sum is of the faded ones, though the chief couplings are given whole.", "In the model this order is stable against every small turn, so no spiral, canting or other order lies lower.", "In one direction its order has next to no stiffness, since its layers or chains are hardly coupled or since couplings cancel, and a lone layer or chain of such spins never quite orders. So the Monte Carlo's figure is only an estimate: the temperature at which the order spreads across the finite sample that was simulated, or across one of its layers. Whether and where the real crystal orders would depend on its anisotropy and on quantum fluctuations, which are left out. Couplings that oppose this order cancel 58% of those that favour it. The Monte Carlo's figure is sensitive to errors in that share.", "The magnons are from linear spin-wave theory without anisotropy, and the stiffness D of ħω = Dq² is 161 meV Å², the geometric mean of three principal values that run from 36 to 410. That is an exchange stiffness A of 0.25 pJ/m. But the long waves depend too much on distant couplings for that to be given as a value. The higher magnons would be broadened by the electrons' spin flips. The model holds these small moments at a fixed size, so its magnons may be far off.", "The response is on a k-mesh of 784 points, with a smearing of 0.1 eV.", "Moments this small change their size as they turn, which the model leaves out, so the temperatures may be wrong by a factor of two or more.", "A metal's distant couplings converge slowly. In our test on 142 metals of up to 16 atoms, by the force theorem, a k-mesh 1.5 times as fine, with the couplings faded out by 36 Å, changed the mean-field temperature by a median 1%. It changed those stiffnesses and magnon speeds that we would give as values by a median 3%, and one in ten by over 14%, and it reversed the order's stability against small turns in 9 of the metals.", "The remaining notes are on the crystal's structure and ground state.", "The magnetic order is undecided, since the lowest states are too close to rank with confidence. DFT often gives a metal weak moments that the real one lacks, so this one's may not be real."]}, "run_times": {"this_property": ["r²SCAN single point (7 atoms, 135 k-points, spin-polarised, light settings): 9 s on 4 vCPUs (AMD EPYC).", "r²SCAN single point with exchange couplings (7 atoms, 784 k-points, spin-polarised): 6.8 min on 8 vCPUs (Intel Xeon).", "UppASD, classical Heisenberg Monte Carlo temperature scan with the model's ground state and spin waves (2 spins and 856 couplings per cell, supercells of some thousands of spins): 6.6 min on 2 vCPUs (AMD EPYC).", "Together these used 69 vCPU-minutes."]}}